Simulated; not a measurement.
{"formula": "MgTa2S4", "space_group": "Imm2", "property": "surface energy and band edges", "of": {"face": "(1 1 0)", "termination": "S, with Ta at 0.38 Å, S at 0.77 Å and Mg at 1.20 Å beneath it as cut"}, "method": {"name": "r²SCAN on a slab", "program": "dft"}, "notes": ["The cut breaks 10.1 Ta–S (2.47 to 2.51 Å), 10.1 Ta–Ta (3.32 to 3.35 Å) and 5.1 Mg–S (2.62 Å) bonds per nm², for the two new faces together.", "The slab is bare and stoichiometric. A learned potential (PET-OMat) chose its cut and starting positions, from which r²SCAN relaxed it.", "The values leave out spin–orbit coupling.", "The remaining notes are on the crystal's structure and ground state.", "The crystal lies 50 meV per atom above another structure of this formula, one from our own calculations in space group Pnnm."], "caution": "Some of these results are doubtful; see the notes after them.", "structure": {"cell": {"a": 3.345, "b": 13.377, "c": 5.734}, "sites": [["Mg", "2a", 0, 0, 0], ["Ta", "4d", 0, 0.2522, 0.0098], ["S", "4d", 0, 0.1326, 0.677], ["S", "4d", 0, 0.3687, 0.674]], "relaxed_in": "r²SCAN", "starting_structure": "a calculated one, made by putting other elements into a structure from the Materials Project or the Crystallography Open Database and relaxing it with the learned potential PET-OMat", "slab": {"atoms": 28, "thickness_A": 13.0, "surface_cell": {"a": 5.73, "b": 7.47, "gamma": 112.6}}}, "values": {"surface_energy_J_per_m2": null, "ionisation_energy_eV": null, "electron_affinity_eV": null}, "ground_state": {"method": "r²SCAN", "program": "dft", "energy_above_hull_meV_per_atom": 50, "magnetic_order": "none"}, "notes_on_the_results": {"notes": ["More than 3.5 Å below the face, neighbouring atoms move 0.7 Å against each other as the slab relaxes, so it may no longer be a piece of this crystal. So its figures are unreliable, and none is given as a value.", "The remaining notes are on the crystal's structure and ground state.", "In r²SCAN, a gap as narrow as this crystal's is often half the real one, or less."], "on_the_method": {"known_error": "None applies, since it gives no value."}}, "run_times": {"this_property": ["The learned potential PET-OMat, first guess at the structure, which DFT may not use (7 atoms): 10 s on 4 vCPUs (AMD EPYC).", "The learned potential PET-OMat, screening and relaxations of candidate slabs, 3 runs (at most 128 atoms): from 80 s (1 face) to 4.8 min (14 faces) on 16 vCPUs, summing to 8.0 min.", "r²SCAN single point, 15 runs: from 10 s (28 atoms, 12 k-points, cell with vacuum) to 99 s (42 atoms, 85 k-points, cell with vacuum) on 16 vCPUs, summing to 10 min.", "r²SCAN single point, 5 runs: from 13 s (7 atoms, 275 k-points) to 33 s (28 atoms, 12 k-points, cell with vacuum) on 4 vCPUs (AMD EPYC), summing to 1.7 min.", "r²SCAN relaxation in a fixed cell, 10 runs (cell with vacuum): from 11 s (14 atoms, 28 k-points, 4 steps) to 96 s (42 atoms, 44 k-points, 6 steps) on 16 vCPUs, summing to 6.8 min.", "HSE06 single point with band energies (7 atoms, 135 k-points, bands at 5 k-points): 19 s on 16 vCPUs (AMD EPYC).", "HSE06 single point (7 atoms, 135 k-points): 35 s on 16 vCPUs (AMD EPYC).", "HSE06 single point with band energies, 3 runs (7 atoms, 135 k-points): from 25 s (bands at 15 k-points) to 29 s (bands at 14 k-points) on 16 vCPUs (AMD EPYC), summing to 82 s.", "r²SCAN single point with band energies (7 atoms, 135 k-points, bands at 1 k-point): 9 s on 4 vCPUs (AMD EPYC).", "HSE06 single point, 3 runs (cell with vacuum): from 30 s (14 atoms, 24 k-points) to 75 s (28 atoms, 12 k-points) on 16 vCPUs (AMD EPYC), summing to 2.8 min.", "Together these used 8.1 vCPU-hours.", "These runs were for 4 cuts of its faces together."]}}